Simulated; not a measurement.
{"formula": "KH7C3O3", "space_group": "C2/m", "property": "effective masses", "method": {"name": "r²SCAN+rVV10 without spin–orbit coupling or phonons, as the bare bands' conductivity masses, averaged over each edge's carriers at 300 K", "program": "The DFT code and BoltzTraP2 26.3.1", "known_error": "In our tests against HSE06 with spin–orbit coupling, r²SCAN's mean masses were 8% off for the electrons of 12 semiconductors and 13% off for the holes of nine, which were mostly too light."}, "notes": ["The layers lie in the ab plane.", "A carrier's mass is the harmonic mean over directions.", "The distance to the next band is the least at one k-point, among the states within 0.1 eV of the edge.", "Coordinates of k are in the reciprocal axes of the conventional cell.", "The remaining notes are on the crystal's structure and ground state.", "The gap in r²SCAN+rVV10 is typically 20 to 30% too narrow, by our tests."], "values": {"electron_mass_mₑ": 0.96, "electron_masses_by_direction_mₑ": {"along b": 0.63, "along a": 0.73, "normal to the ab plane": 5.9}, "electron_mass_within_layers_mₑ": 0.68, "electron_density_of_states_mass_mₑ": 1.2, "effective_density_of_conduction_states_at_300_K_per_cm3": 3.4e+19, "conduction_bottom_at": "Γ", "distance_to_the_next_conduction_band_eV": 0.7, "hole_mass_mₑ": 2.4, "hole_masses_by_direction_mₑ": {"along b": 1.6, "at 3° from a": 1.8, "at 3° from the normal to the ab plane": 21}, "hole_mass_within_layers_mₑ": 1.7, "hole_density_of_states_mass_mₑ": 3.0, "effective_density_of_valence_states_at_300_K_per_cm3": 1.3e+20, "valence_top_at": "zone-boundary point k = (0, 1, 0)", "distance_to_the_next_valence_band_eV": 0.03}, "structure": {"cell": {"a": 7.339, "b": 7.347, "c": 8.872, "beta": 92.93}, "sites": [["K", "4i", 0.213, 0, 0.4367], ["H", "4i", 0.3718, 0, 0.9247], ["H", "8j", 0.0129, 0.3215, 0.6821], ["H", "8j", 0.0893, 0.1648, 0.9035], ["H", "8j", 0.2249, 0.2107, 0.1624], ["C", "4i", 0.2988, 0, 0.8116], ["C", "8j", 0.1834, 0.1732, 0.8108], ["O", "4i", 0.4205, 0, 0.6956], ["O", "8j", 0.0863, 0.2022, 0.6709]], "relaxed_in": "r²SCAN+rVV10", "starting_structure": "a measured one from the Crystallography Open Database"}, "ground_state": {"method": "r²SCAN+rVV10", "program": "dft", "energy_above_hull_meV_per_atom": 167, "magnetic_order": "none"}, "run_times": {"this_property": ["r²SCAN+rVV10 single point with band energies, 5 runs (28 atoms, 36 k-points): from 9 s (bands at 252 k-points) to 15 s (bands at 293 k-points) on 16 vCPUs (AMD EPYC), summing to 60 s.", "BoltzTraP2, band interpolation and Boltzmann transport (28 atoms, 5 bands, 572 irreducible k-points): 5 s on 4 vCPUs (Intel Xeon).", "Together these used 16 vCPU-minutes."]}}